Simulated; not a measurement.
{"formula": "Cs3Hf2P5S18", "space_group": "Cc", "property": "refractive index and optical absorption", "method": {"name": "r²SCAN+rVV10 by independent particles, moved to HSE06's gap, without excitons, local fields, phonons or spin–orbit coupling", "program": "dft", "known_error": "In our tests on 54 crystals with direct gaps over 1.2 eV, it missed the refractive index measured below the gap by 3% on average, while Abbe numbers were about a quarter too high, and absorption near the edge was often only half the measured."}, "notes": ["The onsets share the error of HSE06's gap. In our tests on 150 semiconductors to which it gave 1 to 4 eV, HSE06 missed the measured gap by 0.3 eV on average, and was up to about 1 eV too narrow in ionic ones.", "Coordinates of k are in the reciprocal axes of the conventional cell.", "The remaining notes are on the crystal's structure and ground state.", "The gap in r²SCAN+rVV10 is typically 20 to 30% too narrow, by our tests."], "structure": {"cell": {"a": 9.333, "b": 9.864, "c": 34.042, "beta": 94.36}, "sites": [["Cs", "4a", 0, 0.0998, 0], ["Cs", "4a", 0.0085, 0.3945, 0.2047], ["Cs", "4a", 0.4216, 0.1388, 0.8903], ["Hf", "4a", 0.0631, 0.0855, 0.7903], ["Hf", "4a", 0.4558, 0.2942, 0.0994], ["P", "4a", 0.0288, 0.2447, 0.8744], ["P", "4a", 0.0376, 0.1473, 0.6944], ["P", "4a", 0.0935, 0.2763, 0.515], ["P", "4a", 0.1637, 0.4666, 0.0804], ["P", "4a", 0.2397, 0.1919, 0.3097], ["S", "4a", 0.0228, 0.1825, 0.304], ["S", "4a", 0.0342, 0.0416, 0.8652], ["S", "4a", 0.1038, 0.3209, 0.9252], ["S", "4a", 0.118, 0.3164, 0.8258], ["S", "4a", 0.1332, 0.4924, 0.5189], ["S", "4a", 0.1474, 0.2565, 0.7382], ["S", "4a", 0.1586, 0.1126, 0.648], ["S", "4a", 0.1619, 0.2241, 0.4638], ["S", "4a", 0.1664, 0.2634, 0.0872], ["S", "4a", 0.1904, 0.18, 0.5627], ["S", "4a", 0.2964, 0.3568, 0.2789], ["S", "4a", 0.301, 0.2059, 0.3708], ["S", "4a", 0.3181, 0.0117, 0.2909], ["S", "4a", 0.3616, 0.2536, 0.1697], ["S", "4a", 0.3617, 0.462, 0.5997], ["S", "4a", 0.3829, 0.2465, 0.0248], ["S", "4a", 0.4883, 0.4731, 0.7228], ["S", "4a", 0.4997, 0.0397, 0.1102]], "relaxed_in": "r²SCAN+rVV10", "starting_structure": "a measured one from the Crystallography Open Database"}, "values": {"refractive_index_at_long_wavelengths": 2.17, "electronic_permittivity": 4.71, "refractive_index_at_589_nm": 2.27, "refractive_index_at_589_nm_by_polarisation": {"perpendicular to the bc plane": 2.22, "along b": 2.23, "along c": 2.36}, "birefringence_at_long_wavelengths": 0.11, "birefringence_at_589_nm": 0.139, "abbe_number": 14, "onset_of_direct_absorption_at_1_per_μm_eV": 3.26, "onset_above_band_gap_eV": 0.1, "onset_of_direct_absorption_at_10_per_μm_eV": 3.82, "direct_absorption_at_589_nm_per_μm": 0, "efficiency_of_an_ideal_solar_cell_0.5_μm_thick_by_direct_absorption_percent": 2.5}, "ground_state": {"method": "r²SCAN+rVV10", "program": "dft", "energy_above_hull_meV_per_atom": 0, "magnetic_order": "none"}, "notes_on_the_results": {"notes": ["Every transition is moved up by 0.69 eV, which makes the least direct gap 3.18 eV, as in HSE06. The band gap in HSE06 is 3.16 eV, and without phonons nothing is absorbed between the two.", "The transition across r²SCAN+rVV10's least direct gap, at the zone-boundary point k = (0.5, 0.5, −0.5), is weak: its Kane energy 2|p|²/m is 0.04 eV, as a mean over polarisations. That is summed over the 2 transitions within about 0.03 eV of the lowest. The first transition at that point whose mean Kane energy is 1 eV or more lies 0.87 eV higher.", "Some polarisation reaches 1 per μm at 3.23 eV, and at 3.49 eV all of them do, a spread of 0.26 eV. The first polarisation lies nearly perpendicular to the ab plane and the last perpendicular to the bc plane, 76° apart.", "Up to 10 eV, the mean ε₂, smoothed by 0.1 eV, has a peak of 6.2 at 7.9 eV.", "Sunlight (AM1.5G) offers 1.2 mA/cm² above the band gap of 3.16 eV, of which a film 500 nm thick on a mirror, with no reflection at its front, absorbs 1.0. With only the radiative loss of a perfect absorber with that gap, a film's efficiency would be 2.5%."]}, "run_times": {"this_property": ["HSE06 single point with band energies (56 atoms, 9 k-points, bands at 3 k-points): 2.0 min on 32 vCPUs (AMD EPYC).", "r²SCAN+rVV10 single point with independent-particle optics (56 atoms, 15 k-points, 508 bands, k·p interpolation between the k-points): 2.1 min on 16 vCPUs (AMD EPYC).", "r²SCAN+rVV10 single point with independent-particle optics (56 atoms, 15 k-points, 1 k-point for the optics, 121 empty bands): 2.4 min on 16 vCPUs (AMD EPYC).", "Together these used 2.3 vCPU-hours."]}}